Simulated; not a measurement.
{"formula": "InAlS2", "space_group": "C2/m", "property": "Bader charges", "method": {"name": "r²SCAN+rVV10, with Bader's analysis of the density", "program": "our DFT code", "known_error": "In our tests on over 100 crystals, our DFT code's and VASP's mean charges of an element differed by 0.01 e in the median, and by about 0.3 e at most, in perchlorates, where our DFT code's match a calculation with all the electrons."}, "notes": ["A Bader charge is not an oxidation state: in a salt it's usually smaller, and in an alloy it also counts how the atoms share the space.", "Our own script averages the atoms' charges, and gives any maximum of the density on a bond between two like atoms of a non-metal or metalloid to those atoms.", "The remaining notes are on the crystal's structure and ground state.", "The gap in r²SCAN+rVV10 is typically 20 to 30% too narrow, by our tests."], "values": {"mean_charges_e": {"In": 0.67, "Al": 2.34, "S": -1.51}, "mean_basin_volumes_Å3": {"In": 29.9, "Al": 5.0, "S": 32.4}}, "structure": {"cell": {"a": 11.01, "b": 5.777, "c": 6.821, "beta": 113.09}, "sites": [["In", "4i", 0.1663, 0, 0.6251], ["Al", "4g", 0, 0.2507, 0], ["S", "4i", 0.1674, 0, 0.0483], ["S", "4i", 0.4498, 0, 0.7256]], "relaxed_in": "r²SCAN+rVV10", "starting_structure": "a calculated one from the Alexandria database"}, "ground_state": {"method": "r²SCAN+rVV10", "program": "our DFT code", "energy_above_hull_meV_per_atom": 115, "magnetic_order": "none"}, "notes_on_the_results": {"notes": ["The remaining notes are on the crystal's structure and ground state.", "The crystal's relaxation began in space group C2 with 8 atoms in the primitive cell, and ended within 0.03 Å of the higher symmetry of space group C2/m.", "The crystal lies 115 meV per atom above another structure of this formula, one from OQMD in space group I4/mcm."]}, "run_times": {"this_property": ["Our DFT code, r²SCAN+rVV10 single point with Bader charges (8 atoms, 196 k-points): 51 s on 4 vCPUs (Intel Xeon)."]}}